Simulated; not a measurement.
{"formula": "HoCuS2", "space_group": "Pnma", "property": "point defect", "of": {"defect": "Cu on Ho's site"}, "method": {"name": "r²SCAN supercell at one k-point, searched from several starting structures in PBEsol, corrected for its size, and set against HSE06's band edges", "program": "VASP 6.6.1, with our DFT code for the band edges and the permittivity, and pydefect 0.10.1 for the correction"}, "notes": ["Charges from 0 to −4 were calculated, in a supercell of 64 atoms whose images lie 10.0 Å apart. There, at one mean-value k-point, away from Γ, VASP relaxed 16 defect structures with PBEsol, and then, with r²SCAN, the best at each charge that the defect held. A relaxation stops, often at its first step in the second functional, once it is predicted to gain under 4 meV more in the first or 8 meV in the second, and that gain is counted. One that runs out of steps may have up to 50 meV left. The size correction (after Kumagai and Oba) uses a static permittivity of 13.4 to 16.3 by axis.", "Aligned by the mean electrostatic potential, HSE06's valence-band top lies 0.63 eV below r²SCAN's, and its conduction-band bottom 0.09 eV above r²SCAN's, whose gap is 1.90 eV with the supercell's settings. The 4f electrons of Ho are held in the core, so any band edge, level or trapping that they would bring is left out. Unless it is said below, a deep level stays put while those edges move, so its depth changes by that edge's shift.", "Where Cu has a partly filled d or f shell, its levels are less sure, since r²SCAN misplaces such a shell.", "The remaining notes are on the crystal's structure and ground state.", "Ho is calculated as trivalent, with its 4f electrons held in the core, so their moment and levels are left out. Its PAW file is pslibrary's, regenerated with an added f projector that was set by agreement with VASP.", "r²SCAN puts Cu's and Ag's filled d levels too high, so such a compound's gap is typically 0.6 to 1.1 eV too narrow, and can close."], "caution": "Some of these results are doubtful; see the notes after them.", "values": {"host_band_gap_eV": 2.63, "stable_charges": [0, -1, -2], "further_charges_may_be_stable": true, "transition_levels": [{"charges": "0/-1", "above_valence_band_eV": null, "below_conduction_band_eV": null}, {"charges": "-1/-2", "above_valence_band_eV": 1.07, "below_conduction_band_eV": 1.56}], "formation_energy_with_fermi_level_at_valence_band_top_eV": {"0": null, "-1": 1.71, "-2": 2.78}, "formation_energy_with_fermi_level_in_mid_gap_eV": 0.15, "growth_for_these_energies": {"favours_the_defect": "most", "chemical_potentials_from_elements_at_0_K_eV": {"Cu": -0.2, "Ho": -5.5}, "in_equilibrium_with": ["solid CuS from the Materials Project"]}, "opposite_growth": {"chemical_potentials_from_elements_at_0_K_eV": {"Cu": 0.0, "Ho": -4.79}, "in_equilibrium_with": ["elemental Cu", "solid Ho₂S₃ (structure by analogy)"], "adds_to_formation_energy_eV": 0.51}, "unpaired_electrons_outside_4f_shells": {"-1": 1, "-2": 0}}, "structure": {"cell": {"a": 13.345, "b": 3.925, "c": 6.225}, "sites": [["Ho", "4c", 0.1342, 0.25, 0.0009], ["Cu", "4c", 0.4562, 0.25, 0.1225], ["S", "4c", 0.2965, 0.25, 0.258], ["S", "4c", 0.4606, 0.25, 0.7452]], "relaxed_in": "r²SCAN", "starting_structure": "a measured one from the Crystallography Open Database"}, "ground_state": {"method": "r²SCAN", "program": "our DFT code", "energy_above_hull_meV_per_atom": 0, "magnetic_order_without_4f_moments": "none"}, "notes_on_the_results": {"notes": ["The level (0/−1) isn't given: a further hole may well be held like the one before it, but this method can't show how deeply. It isn't known whether the defect can turn positive.", "At a charge of −2, it has 3 S at 2.24 to 2.26 Å, where Ho had 6 S at 2.64 to 2.79 Å (of which 3 S are now 3.94 Å away), and lies 1.5 Å off the site. At a charge of −1, with one unpaired electron and 38% of the atoms' spin on three Cu, it has 3 S at 2.23 Å, where Ho had 6 S at 2.64 to 2.79 Å (of which 3 S are now 3.89 Å away), and lies 1.5 Å off the site.", "The following capture's numbers are only for information, and aren't settled, since its level may in truth be shallow. At a charge of −1 the defect can capture an electron from the conduction-band bottom, which frees 1.56 eV. The atoms then move, by 1.5 amu^½ Å in mass-weighted distance, and give 0.19 eV to phonons, so the emission peaks at 1.36 eV. Of that relaxation, 0.13 eV is the correction for the cell's size, mostly for the ions' polarisation beyond it. The motion and its forces are only those within the cell. They relax too little within the cell for the phonons' energy to be told from noise, but by a classical estimate the band is 0.24 eV wide at half its height at 300 K. As it came, that energy is 30 meV, for a Huang–Rhys factor of 6.3, which is only for information. The two states' parabolas cross 2.4 eV up, which is the classical barrier to capture without light. Any error in HSE06's gap passes into these energies.", "These further numbers aren't settled. By r²SCAN's own states, at 0, −1, −2 and −4, (0/−1) lies 0.55 eV inside the valence band. A carrier in a wide orbital is counted from its band edge there, and moves with it from r²SCAN to HSE06. The energy of so spread a hole depends on the cell. At its one k-point, the perfect crystal's highest filled level lies 0.15 eV below the valence-band top.", "These numbers aren't settled, and are only for information. With the Fermi level at the valence-band top, the formation energy came out at 1.65 eV or less at a charge of 0. A bound isn't a run's energy, but that of the next charge with a weakly bound carrier added.", "With the Fermi level at the valence-band top, the formation energy is 10.07 eV at a charge of −4. By these runs that charge is never stable, and in a larger cell the defect may not keep it.", "With the Fermi level less than 1.24 eV below the conduction-band bottom its energy is below zero, so it would form until it had pushed the Fermi level back.", "The depth of the level (−1/−2) is nearly all the valence-band top's move to HSE06's and the size correction, so it may in truth be shallow. Only the nearest neighbours are listed, so longer bonds may be left out. HSE06 often makes so wide a gap too narrow, by a few tenths of an eV or, in the widest, by over 2 eV, so levels may lie further from one edge or both than is given, and one just inside the true gap may be missed. The edges' error also passes into the formation energies of charged states, and of those with a shallow or localised carrier."], "on_the_method": {"known_error": "This sort of defect wasn't checked systematically, but donors' levels deeper than 0.1 eV were 0.4 eV from measured ones on average, and anion vacancies' 0.6 eV; formation energies were 0.5 eV off for Schottky and Frenkel pairs, nearly all in halides, and a like calculation of neutral oxygen vacancies was 0.8 eV off."}}, "run_times": {"this_property": ["Our DFT code, r²SCAN single point (16 atoms, 30 k-points): 13 s on 4 vCPUs (AMD EPYC).", "Our DFT code, HSE06 single point with band energies (16 atoms, 30 k-points, bands at 4 k-points): 3.0 min on 16 vCPUs (AMD EPYC).", "Our DFT code, r²SCAN single point with band energies (16 atoms, 64 k-points, bands at 4 k-points): 20 s on 4 vCPUs (AMD EPYC).", "Our DFT code, r²SCAN DFPT Γ-point phonons, permittivity and Born charges with their ground state (16 atoms, 48 k-points, 384-point k-mesh for the field's response in a reduced basis): 8.2 min on 16 vCPUs (AMD EPYC).", "pydefect, finite-size charge corrections, 24 runs: 2 to 4 s each on 4 vCPUs (AMD EPYC), summing to 59 s.", "Its runs, timed or not, include those on the perfect crystal, and any on an element, but not those behind its hull of competing phases."]}}